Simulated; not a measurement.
{"formula": "Cu2AgAu6", "space_group": "C2/m", "property": "electric field gradients and quadrupole couplings", "method": {"name": "r²SCAN", "program": "dft", "known_error": "These runs use's own PAW data, which differ from the ground state's."}, "notes": ["The gradients are for atoms at rest. Vzz is the tensor's principal value of largest size. A coupling is the size of eQVzz/h, for the isotope's tabulated quadrupole moment Q (Stone, IAEA, INDC(NDS)-0833, 2021). A site's number counts its element's sites in the structure's order.", "Spin–orbit coupling is left out, which can move the gradients at and beside Au. In our tests it moved some heavy elements' by next to nothing, and Bi's in Bi₂Se₃ by over half."], "caution": "Some of these results are doubtful; see the notes after them.", "structure": {"cell": {"a": 9.016, "b": 3.976, "c": 8.61, "beta": 108.18}, "sites": [["Cu", "4i", 0.328, 0, 0.7739], ["Ag", "2a", 0, 0, 0], ["Au", "4i", 0.002, 0, 0.3252], ["Au", "4i", 0.3323, 0, 0.1088], ["Au", "4i", 0.3309, 0, 0.4415]], "relaxed_in": "r²SCAN", "starting_structure": "a calculated one from the Alexandria database"}, "values": {"sites": {"Cu": {"Vzz_1e21_V_per_m2": 0.37, "asymmetry": 0.4, "isotope": "63Cu", "quadrupole_coupling_size_MHz": 1.98, "highest_NQR_line_MHz": 1.01}, "Ag": {"Vzz_1e21_V_per_m2": -3.47, "asymmetry": 0.18}, "Au1": {"Vzz_1e21_V_per_m2": 3.79, "asymmetry": 0.69, "Vzz_axis": "at 25° to its shortest bond (to Ag)", "isotope": "197Au", "quadrupole_coupling_size_MHz": 50.2, "highest_NQR_line_MHz": 27.0}, "Au2": {"Vzz_1e21_V_per_m2": 7.72, "asymmetry": 0.09, "Vzz_axis": "at 84° to its shortest bond (to Au)", "isotope": "197Au", "quadrupole_coupling_size_MHz": 102, "highest_NQR_line_MHz": 51.1}, "Au3": {"Vzz_1e21_V_per_m2": -2.91, "asymmetry": 0.27, "Vzz_axis": "along a", "isotope": "197Au", "quadrupole_coupling_size_MHz": 38.5, "highest_NQR_line_MHz": 19.5}}}, "ground_state": {"method": "r²SCAN", "program": "dft", "energy_above_hull_meV_per_atom": 38, "magnetic_order": "none"}, "notes_on_the_results": {"notes": ["At Au1, a coarser mesh of k-points changes the gradient by 7%.", "At Au3, a coarser mesh of k-points changes the gradient by 7%.", "By Löwdin's projections in the DFT code, Au1's d orbitals hold 9.77 electrons, and dxy + dx²−y² − (dxz + dyz)/2 − dz² is −0.01, with z along the axis of Vzz; Au2's d orbitals hold 9.77 electrons, and dxy + dx²−y² − (dxz + dyz)/2 − dz² is −0.02, with z along the axis of Vzz; Au3's d orbitals hold 9.77 electrons, and dxy + dx²−y² − (dxz + dyz)/2 − dz² is 0.00, with z along the axis of Vzz. These counts move charge from anions to cations, so they compare only between sites with like neighbours, and to about 0.03 electron. A positive imbalance makes Vzz more positive, but uneven p orbitals, which aren't counted, often outweigh it.", "The gradient at Au1, Au2 and Au3 is less sure than the known error says. Those of linear gold(I) were 11 to 38% too small, and those of square-planar gold(III) up to 1.9 mm/s off, most of all where the measured one is near zero.", "At Cu and Ag, a coarser mesh of k-points may change the gradient by up to a quarter, or by 0.04 × 10²¹ V/m² where it is small."]}, "run_times": {"this_property": ["r²SCAN single point with electric field gradients (9 atoms, 2,880 k-points): 2.1 min on 16 vCPUs (Intel Xeon).", "r²SCAN single point with electric field gradients on a coarser k-mesh as a check (9 atoms, 1,296 k-points): 3.2 min on 4 vCPUs (Intel Xeon).", "r²SCAN single point (9 atoms, 576 k-points): 17 s on 16 vCPUs (AMD EPYC).", "Together these used 52 vCPU-minutes."]}}